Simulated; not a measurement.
{"formula": "Nb4MoSe9S", "space_group": "R3m", "property": "band gap", "method": {"name": "HSE06, without phonons or spin–orbit coupling", "program": "dft", "known_error": "In our tests HSE06 left no gap in two magnets that are measured to have one of about 1 eV or more."}, "notes": ["The calculation keeps the crystal's symmetry, so it could miss a gap that needs orbitals or charges to order, or atoms to pair.", "Spin–orbit coupling, which is left out, can open a gap in a partly filled 4d or 5d shell.", "An atomic sphere holds only a third to three quarters of a 4d or 5d ion's spin.", "The remaining notes are on the crystal's structure and ground state.", "r²SCAN+rVV10 can give a metal moments that are too large, or that the real one lacks, and can choose the wrong order."], "caution": "The crystal's structure or ground state is in some doubt; see the notes after the results.", "structure": {"cell": {"a": 3.427, "c": 96.313}, "sites": [["Nb", "3a", 0, 0, 0], ["Nb", "3a", 0, 0, 0.2], ["Nb", "3a", 0, 0, 0.4008], ["Nb", "3a", 0, 0, 0.7987], ["Mo", "3a", 0, 0, 0.6001], ["Se", "3a", 0, 0, 0.05], ["Se", "3a", 0, 0, 0.085], ["Se", "3a", 0, 0, 0.25], ["Se", "3a", 0, 0, 0.2836], ["Se", "3a", 0, 0, 0.4832], ["Se", "3a", 0, 0, 0.6492], ["Se", "3a", 0, 0, 0.6842], ["Se", "3a", 0, 0, 0.8492], ["Se", "3a", 0, 0, 0.8841], ["S", "3a", 0, 0, 0.4498]], "relaxed_in": "r²SCAN+rVV10", "starting_structure": "a calculated one, made by putting other elements into a structure from the Materials Project or the Crystallography Open Database and relaxing it with the learned potential PET-OMat"}, "values": {"band_gap_eV": 0.0, "sizes_of_the_largest_moments_within_atomic_spheres_μB": {"Nb": 0.59}}, "ground_state": {"method": "r²SCAN+rVV10", "program": "dft", "energy_above_hull_meV_per_atom": 12, "band_gap_eV": 0.0, "magnetic_order": "ferromagnetic", "kind_of_order_is_decided_in_this_method": false}, "notes_on_the_results": {"notes": ["It isn't counted as a half-metal in HSE06: the minority spin has a gap of 0.10 eV, but the Fermi level lies at or beyond its upper edge.", "The remaining notes are on the crystal's structure and ground state.", "The crystal's relaxation moved far from the starting structure.", "The magnetic order is undecided, since the lowest states are too close to rank with confidence."]}, "run_times": {"this_property": ["HSE06 single point with band energies (15 atoms, 64 k-points, bands at 6 k-points, spin-polarised): 2.9 min on 16 vCPUs (AMD EPYC).", "HSE06 single point with band energies (15 atoms, 64 k-points, bands at 6 k-points, spin-polarised): 2.1 min on 32 vCPUs (AMD EPYC).", "PBEsol+U single point, 6 runs (15 atoms, 25 k-points, spin-polarised): 19 to 30 s each on 4 vCPUs (AMD EPYC), summing to 2.5 min.", "PBEsol+U search for the lowest filling of the orbitals (15 atoms, 25 k-points, spin-polarised, light settings): 8.3 min on 4 vCPUs (AMD EPYC).", "Together these used 2.6 vCPU-hours."]}}